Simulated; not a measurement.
{"material": "amorphous Zr₀.₇Er₀.₃O₁.₈₅ on Si", "family": "amorphous insulators on silicon, germanium and other cubic channels", "design": {"channel": "Si", "host": "Zr", "guest": "Er", "share": 0.3, "nitrogen": 0}, "what": "one periodic stack of amorphous Zr₀.₇Er₀.₃O₁.₈₅ and Si(001), with two interfaces", "formula": "Er12Zr28O90Si88", "method": "A stack is periodic, with two abrupt interfaces on Si(001), and has no native oxide, interlayer, hydrogen or fixed charge. The insulator has just enough extra anions to take the electrons of the faces' cut bonds. The insulator was melted and quenched between the faces by the learned potential PET-MAD, with every mass set to 25 u, under restraints that keep the channel whole, its back bonds free of anions, the anions apart and the film unpolarised. Then r²SCAN relaxed it for up to about eight steps at one k-point, with the channel's inner planes held, and lined up the two sides by the potentials at their atoms. The insulator's edges are medians over 6 cells of the glass alone, which PET-MAD quenched and r²SCAN relaxed. They are from PBE0 with 1/ε∞ of exact exchange, in one snapshot of PET-MAD's zero-point and 300 K vibrations. The channel's edges are HSE06's at r²SCAN's lattice, with the valence edge raised as spin–orbit coupling raises r²SCAN's. The code is our DFT code, but for the channel's lattice and spin–orbit shift and the glass's ε∞, which are VASP's.", "check_against_measurements": {"summary": "This method failed its check, against internal photoemission from one group on 12 channels and photoemission from seven groups on silicon. Between channels, a change in the insulator's conduction edge over the channel's valence edge was 0.68 eV off (root mean square), where 0.5 was allowed and predicting no change gives 0.70. A change of insulator was 0.69 eV off for electrons, against 0.64, and 0.87 for holes, against 0.92. Without silica, both were about twice as far off as predicting no change. Against internal photoemission, the conduction edges of insulators other than silica lay 0.5 eV too low on silicon, on average, and 0.5 eV too high on germanium. Barriers for holes were 0.7 eV too high on average, and Al₂O₃'s and HfO₂'s on silicon 0.9 to 2.3 eV too high. Nine of the alloy channels weren't compared, SiGe among them. The channel's gap, which the barrier for electrons subtracts, is unchecked, as are the density, the permittivity and the bonds.", "properties": {}}, "known_limit": "Where our DFT code holds a lanthanide's 4f shell in the core, it uses pslibrary's PAW files with an added f projector. That projector was set by agreement with VASP, so a repeat in VASP isn't wholly independent.", "caveats": ["The potential feels no long-range field, and it sets where the ions near the interface end up, and so the interface's dipole. Melting eight pairs again in r²SCAN moved their mean barriers by up to 0.7 eV, and the standard errors leave that out.", "A stack has a gap if r²SCAN gives it over 0.3 eV at its one k-point. The others are averaged in, and the mean is unsound if they are the majority.", "The learned potential treated Er as Y. DFT has Er with its 4f shell in the core, so the edges leave out any 4f levels.", "By our own rule, a cell is partly crystallised if its cations' strongest Bragg peak is over half a perfect crystal's. Glassy ones have 0.15 to 0.4 of it, and some lie between.", "The hybrid's gaps of these glasses can miss those of real films by about 2 eV either way. Silica's is 9.9 eV against a measured 8.9 (Afanas'ev and Stesmans, 2000)."], "why_null": "On silicon, melts by this potential put the conduction edges of Al₂O₃, AlN and ZrO₂ 0.9 to 1.7 eV below those from internal photoemission, so such melts' barriers are left null where the cations are mostly Al or mostly Zr.", "against_photoemission": "This very pair wasn't compared. In the check's ZrO₂ on Si, the insulator's conduction edge over the channel's valence edge is 0.57 eV below the median of 3 series of measurements (whose values span 1.0 eV), and the barrier for holes is 0.30 eV above the median of 3 series of measurements (whose values span 0.6 eV). This design may miss by another amount.", "this_stack": {"electron_barrier_ev": null, "hole_barrier_ev": null, "r2scan_gap_at_one_k_point_ev": 1.068}, "mean_of_all_stacks": {"electron_barrier_ev": null, "hole_barrier_ev": null, "percent_with_a_gap": 90.0}, "partly_crystallised": false, "strongest_bragg_peak_of_the_cations": 0.26, "mean_atom_of_the_channel_faces": {"bonds_to_insulator_anions": 2.0, "bonds_to_insulator_cations": 0.0, "bonds_along_the_face": 0.0, "share_with_under_four_bonds": 0.0}, "largest_force_left_ev_angstrom": 0.114, "quench_ps": 13.8, "structure_from_learned_potential": {"lattice_angstrom": [[10.88, 0.0, 0.0], [0.0, 10.88, 0.0], [0.0, 0.0, 30.04]], "sites_fractional": [["Si", 0.0227, 0.0117, 0.4503], ["Si", 0.2213, 0.2288, 0.4525], ["Si", 0.0353, 0.5155, 0.4569], ["Si", 0.2399, 0.7276, 0.4527], ["Si", 0.5404, 0.0172, 0.461], ["Si", 0.7535, 0.2229, 0.4589], ["Si", 0.5215, 0.5139, 0.4568], ["Si", 0.7297, 0.7233, 0.4528], ["Si", 0.1271, 0.375, 0.4058], ["Si", 0.3819, 0.1202, 0.4152], ["Si", 0.1357, 0.8732, 0.4073], ["Si", 0.383, 0.621, 0.4084], ["Si", 0.6371, 0.3708, 0.4137], ["Si", 0.8763, 0.1175, 0.4068], ["Si", 0.6264, 0.8724, 0.4093], ["Si", 0.8809, 0.6171, 0.4116], ["Si", 0.9978, 0.2497, 0.3621], ["Si", 0.2582, 0.0025, 0.3638], ["Si", 0.9993, 0.7503, 0.3642], ["Si", 0.2545, 0.5001, 0.3621], ["Si", 0.5018, 0.2518, 0.3667], ["Si", 0.7494, 0.9962, 0.3621], ["Si", 0.4996, 0.752, 0.3628], ["Si", 0.7526, 0.4975, 0.3645], ["Si", 0.125, 0.125, 0.3169], ["Si", 0.375, 0.375, 0.3169], ["Si", 0.125, 0.625, 0.3169], ["Si", 0.375, 0.875, 0.3169], ["Si", 0.625, 0.125, 0.3169], ["Si", 0.875, 0.375, 0.3169], ["Si", 0.625, 0.625, 0.3169], ["Si", 0.875, 0.875, 0.3169], ["Si", 0.0, 0.0, 0.2716], ["Si", 0.25, 0.25, 0.2716], ["Si", 0.0, 0.5, 0.2716], ["Si", 0.25, 0.75, 0.2716], ["Si", 0.5, 0.0, 0.2716], ["Si", 0.75, 0.25, 0.2716], ["Si", 0.5, 0.5, 0.2716], ["Si", 0.75, 0.75, 0.2716], ["Si", 0.125, 0.375, 0.2264], ["Si", 0.375, 0.125, 0.2264], ["Si", 0.125, 0.875, 0.2264], ["Si", 0.375, 0.625, 0.2264], ["Si", 0.625, 0.375, 0.2264], ["Si", 0.875, 0.125, 0.2264], ["Si", 0.625, 0.875, 0.2264], ["Si", 0.875, 0.625, 0.2264], ["Si", 0.0, 0.25, 0.1811], ["Si", 0.25, 0.0, 0.1811], ["Si", 0.0, 0.75, 0.1811], ["Si", 0.25, 0.5, 0.1811], ["Si", 0.5, 0.25, 0.1811], ["Si", 0.75, 0.0, 0.1811], ["Si", 0.5, 0.75, 0.1811], ["Si", 0.75, 0.5, 0.1811], ["Si", 0.125, 0.125, 0.1358], ["Si", 0.375, 0.375, 0.1358], ["Si", 0.125, 0.625, 0.1358], ["Si", 0.375, 0.875, 0.1358], ["Si", 0.625, 0.125, 0.1358], ["Si", 0.875, 0.375, 0.1358], ["Si", 0.625, 0.625, 0.1358], ["Si", 0.875, 0.875, 0.1358], ["Si", 0.9989, 0.0035, 0.0925], ["Si", 0.2491, 0.2493, 0.0907], ["Si", 0.9931, 0.5056, 0.0881], ["Si", 0.2456, 0.7553, 0.0902], ["Si", 0.4941, 0.0051, 0.0872], ["Si", 0.7425, 0.2585, 0.0915], ["Si", 0.4932, 0.507, 0.092], ["Si", 0.7438, 0.756, 0.0879], ["Si", 0.1213, 0.3728, 0.0472], ["Si", 0.3668, 0.1303, 0.0398], ["Si", 0.1217, 0.8827, 0.0453], ["Si", 0.3705, 0.6321, 0.0458], ["Si", 0.6123, 0.3819, 0.0465], ["Si", 0.8744, 0.1351, 0.0512], ["Si", 0.6198, 0.8865, 0.0399], ["Si", 0.867, 0.6327, 0.0396], ["Si", 0.0117, 0.2316, 0.0025], ["Si", 0.2191, 0.0209, 0.9949], ["Si", 0.9653, 0.8, 0.0008], ["Si", 0.2529, 0.4916, 0.0043], ["Si", 0.4636, 0.2909, 0.9987], ["Si", 0.7657, 0.0158, 0.0017], ["Si", 0.5089, 0.7362, 0.9977], ["Si", 0.7128, 0.5198, 0.9992], ["O", 0.5849, 0.3949, 0.7513], ["O", 0.4992, 0.6791, 0.574], ["O", 0.9359, 0.3513, 0.6028], ["O", 0.2877, 0.5579, 0.5721], ["O", 0.3932, 0.8969, 0.6029], ["O", 0.4623, 0.3849, 0.5973], ["Er", 0.0438, 0.0564, 0.7095], ["O", 0.199, 0.3132, 0.5893], ["O", 0.135, 0.7036, 0.7157], ["O", 0.7321, 0.45, 0.9515], ["Zr", 0.2753, 0.5882, 0.7338], ["O", 0.8048, 0.5352, 0.7697], ["O", 0.8617, 0.1305, 0.6759], ["O", 0.6224, 0.6223, 0.4766], ["O", 0.2458, 0.9587, 0.8509], ["O", 0.0106, 0.7527, 0.8609], ["O", 0.3009, 0.7747, 0.4993], ["O", 0.7488, 0.0411, 0.7597], ["O", 0.4978, 0.1481, 0.7724], ["Er", 0.6397, 0.5931, 0.7294], ["O", 0.1163, 0.1949, 0.6661], ["O", 0.5087, 0.9999, 0.9075], ["O", 0.1649, 0.0443, 0.562], ["O", 0.2995, 0.7169, 0.7903], ["Zr", 0.1067, 0.6574, 0.9141], ["O", 0.382, 0.177, 0.8527], ["O", 0.7623, 0.783, 0.9192], ["Er", 0.0585, 0.3614, 0.8933], ["O", 0.8746, 0.2742, 0.8805], ["Zr", 0.9593, 0.5883, 0.7205], ["O", 0.1126, 0.4605, 0.7246], ["Er", 0.4406, 0.5558, 0.6339], ["O", 0.0159, 0.5957, 0.6503], ["O", 0.1042, 0.1183, 0.9856], ["Zr", 0.7551, 0.2732, 0.9274], ["O", 0.485, 0.7335, 0.8594], ["O", 0.7391, 0.5216, 0.8574], ["O", 0.9858, 0.2191, 0.757], ["O", 0.1738, 0.9953, 0.7652], ["O", 0.2554, 0.9738, 0.9437], ["Zr", 0.333, 0.3959, 0.5483], ["O", 0.7819, 0.7633, 0.8303], ["O", 0.8682, 0.9104, 0.99], ["O", 0.1051, 0.1344, 0.4678], ["O", 0.6418, 0.819, 0.7501], ["O", 0.135, 0.6263, 0.4663], ["Zr", 0.3828, 0.8584, 0.6743], ["O", 0.9144, 0.886, 0.7121], ["Er", 0.6366, 0.6489, 0.9013], ["Zr", 0.5413, 0.9826, 0.5756], ["Er", 0.7881, 0.2705, 0.7281], ["O", 0.4117, 0.9392, 0.7401], ["O", 0.8059, 0.6653, 0.6868], ["Er", 0.7832, 0.8493, 0.6541], ["O", 0.4543, 0.7713, 0.949], ["O", 0.9598, 0.8742, 0.6228], ["Zr", 0.8251, 0.8614, 0.7707], ["O", 0.2586, 0.7109, 0.8805], ["Zr", 0.3852, 0.3136, 0.8974], ["O", 0.3597, 0.3975, 0.9837], ["Zr", 0.3168, 0.7429, 0.5639], ["Zr", 0.5745, 0.0837, 0.8562], ["Zr", 0.4362, 0.2943, 0.7273], ["Er", 0.122, 0.8288, 0.8027], ["Zr", 0.5875, 0.0282, 0.7284], ["O", 0.6227, 0.5325, 0.6602], ["O", 0.4384, 0.1395, 0.584], ["Er", 0.9, 0.1444, 0.8249], ["O", 0.948, 0.9476, 0.8087], ["Zr", 0.3253, 0.0671, 0.7925], ["O", 0.9914, 0.0242, 0.8935], ["Zr", 0.6713, 0.7044, 0.5492], ["Zr", 0.7969, 0.4965, 0.6356], ["Zr", 0.5427, 0.2372, 0.6278], ["Zr", 0.0258, 0.9415, 0.5594], ["Zr", 0.1207, 0.3363, 0.7798], ["O", 0.8831, 0.4225, 0.6916], ["O", 0.512, 0.2629, 0.9485], ["O", 0.9761, 0.5423, 0.8957], ["O", 0.2795, 0.2346, 0.761], ["O", 0.7084, 0.3326, 0.6255], ["O", 0.9833, 0.9385, 0.4949], ["O", 0.7475, 0.0223, 0.8584], ["O", 0.0246, 0.4527, 0.8172], ["O", 0.1058, 0.2102, 0.8394], ["O", 0.6106, 0.6264, 0.982], ["O", 0.0116, 0.4497, 0.5034], ["Er", 0.2527, 0.1214, 0.6191], ["O", 0.6208, 0.2635, 0.8725], ["O", 0.47, 0.9464, 0.8229], ["O", 0.6406, 0.1263, 0.4719], ["O", 0.786, 0.6123, 0.5845], ["O", 0.5162, 0.9569, 0.5105], ["O", 0.2541, 0.4541, 0.8802], ["O", 0.176, 0.5535, 0.9644], ["O", 0.7577, 0.2775, 0.7994], ["O", 0.5649, 0.9322, 0.6692], ["O", 0.2952, 0.7068, 0.6433], ["O", 0.9467, 0.295, 0.96], ["Zr", 0.481, 0.7831, 0.7854], ["O", 0.9656, 0.7061, 0.7758], ["Zr", 0.3533, 0.5744, 0.8418], ["O", 0.7388, 0.1108, 0.9606], ["Zr", 0.8345, 0.1903, 0.6154], ["O", 0.4887, 0.4605, 0.8663], ["O", 0.4343, 0.7028, 0.7141], ["O", 0.2204, 0.242, 0.9199], ["O", 0.4511, 0.4573, 0.4994], ["O", 0.6072, 0.1969, 0.6966], ["Zr", 0.1042, 0.7638, 0.6465], ["Er", 0.0242, 0.2711, 0.5325], ["Er", 0.0909, 0.3833, 0.6479], ["O", 0.2084, 0.9346, 0.668], ["O", 0.2825, 0.4755, 0.788], ["O", 0.8366, 0.2573, 0.5007], ["O", 0.3922, 0.21, 0.6693], ["O", 0.6833, 0.8557, 0.5872], ["O", 0.6662, 0.1041, 0.6041], ["O", 0.1405, 0.787, 0.5796], ["Zr", 0.3886, 0.8681, 0.8938], ["O", 0.7713, 0.7816, 0.5], ["O", 0.5255, 0.6013, 0.7925], ["Zr", 0.8981, 0.5979, 0.8308], ["O", 0.0263, 0.779, 0.9522], ["Zr", 0.1597, 0.0821, 0.8922], ["Zr", 0.8662, 0.8778, 0.8798], ["Zr", 0.6424, 0.4062, 0.8194], ["O", 0.9296, 0.1022, 0.5699], ["O", 0.3647, 0.4573, 0.6962], ["O", 0.2404, 0.2927, 0.5011]]}, "structure_after_r2scan": {"lattice_angstrom": [[10.88, 0.0, 0.0], [0.0, 10.88, 0.0], [0.0, 0.0, 30.04]], "sites_fractional": [["Si", 0.023, 0.0113, 0.4498], ["Si", 0.2185, 0.2297, 0.4527], ["Si", 0.0331, 0.5155, 0.4553], ["Si", 0.2403, 0.7248, 0.4517], ["Si", 0.5397, 0.0179, 0.4601], ["Si", 0.7541, 0.2216, 0.4576], ["Si", 0.5204, 0.5108, 0.4557], ["Si", 0.7269, 0.7222, 0.452], ["Si", 0.1261, 0.3744, 0.4054], ["Si", 0.3805, 0.1209, 0.4158], ["Si", 0.1369, 0.873, 0.4074], ["Si", 0.3824, 0.6182, 0.4079], ["Si", 0.638, 0.37, 0.4134], ["Si", 0.876, 0.1157, 0.4064], ["Si", 0.6247, 0.8721, 0.4092], ["Si", 0.8794, 0.6181, 0.4112], ["Si", 0.9974, 0.2485, 0.3618], ["Si", 0.2581, 0.0027, 0.3636], ["Si", 0.9995, 0.7505, 0.364], ["Si", 0.2531, 0.4989, 0.3616], ["Si", 0.5018, 0.2512, 0.3665], ["Si", 0.7487, 0.9954, 0.3618], ["Si", 0.4985, 0.7508, 0.3625], ["Si", 0.7522, 0.4977, 0.364], ["Si", 0.125, 0.125, 0.3169], ["Si", 0.375, 0.375, 0.3169], ["Si", 0.125, 0.625, 0.3169], ["Si", 0.375, 0.875, 0.3169], ["Si", 0.625, 0.125, 0.3169], ["Si", 0.875, 0.375, 0.3169], ["Si", 0.625, 0.625, 0.3169], ["Si", 0.875, 0.875, 0.3169], ["Si", 0.0, 0.0, 0.2716], ["Si", 0.25, 0.25, 0.2716], ["Si", 0.0, 0.5, 0.2716], ["Si", 0.25, 0.75, 0.2716], ["Si", 0.5, 0.0, 0.2716], ["Si", 0.75, 0.25, 0.2716], ["Si", 0.5, 0.5, 0.2716], ["Si", 0.75, 0.75, 0.2716], ["Si", 0.125, 0.375, 0.2264], ["Si", 0.375, 0.125, 0.2264], ["Si", 0.125, 0.875, 0.2264], ["Si", 0.375, 0.625, 0.2264], ["Si", 0.625, 0.375, 0.2264], ["Si", 0.875, 0.125, 0.2264], ["Si", 0.625, 0.875, 0.2264], ["Si", 0.875, 0.625, 0.2264], ["Si", 0.0, 0.25, 0.1811], ["Si", 0.25, 0.0, 0.1811], ["Si", 0.0, 0.75, 0.1811], ["Si", 0.25, 0.5, 0.1811], ["Si", 0.5, 0.25, 0.1811], ["Si", 0.75, 0.0, 0.1811], ["Si", 0.5, 0.75, 0.1811], ["Si", 0.75, 0.5, 0.1811], ["Si", 0.125, 0.125, 0.1358], ["Si", 0.375, 0.375, 0.1358], ["Si", 0.125, 0.625, 0.1358], ["Si", 0.375, 0.875, 0.1358], ["Si", 0.625, 0.125, 0.1358], ["Si", 0.875, 0.375, 0.1358], ["Si", 0.625, 0.625, 0.1358], ["Si", 0.875, 0.875, 0.1358], ["Si", 0.9998, 0.0028, 0.0921], ["Si", 0.249, 0.249, 0.0902], ["Si", 0.9942, 0.5045, 0.0877], ["Si", 0.2467, 0.7539, 0.0898], ["Si", 0.4951, 0.004, 0.0868], ["Si", 0.7444, 0.2564, 0.091], ["Si", 0.4947, 0.5053, 0.0913], ["Si", 0.7445, 0.7552, 0.0874], ["Si", 0.1218, 0.3717, 0.0458], ["Si", 0.3672, 0.1293, 0.039], ["Si", 0.1213, 0.8804, 0.0446], ["Si", 0.3717, 0.6302, 0.0447], ["Si", 0.6143, 0.3787, 0.0453], ["Si", 0.8757, 0.1333, 0.0498], ["Si", 0.6211, 0.8857, 0.0386], ["Si", 0.8682, 0.6315, 0.0387], ["Si", 0.0138, 0.2293, 0.0009], ["Si", 0.2184, 0.0192, 0.9947], ["Si", 0.9657, 0.7981, 0.9994], ["Si", 0.2561, 0.4885, 0.0032], ["Si", 0.4656, 0.2883, 0.9973], ["Si", 0.7686, 0.0127, 0.0], ["Si", 0.5112, 0.7336, 0.9967], ["Si", 0.7152, 0.5171, 0.9983], ["O", 0.5895, 0.3921, 0.7522], ["O", 0.5027, 0.6702, 0.5737], ["O", 0.9395, 0.3478, 0.6019], ["O", 0.2898, 0.5524, 0.5715], ["O", 0.3992, 0.8882, 0.6018], ["O", 0.4655, 0.382, 0.5979], ["Er", 0.0467, 0.0517, 0.7094], ["O", 0.2028, 0.3093, 0.591], ["O", 0.1367, 0.6952, 0.7121], ["O", 0.7342, 0.4507, 0.9494], ["Zr", 0.2786, 0.5859, 0.7322], ["O", 0.8096, 0.5409, 0.7674], ["O", 0.8661, 0.1244, 0.675], ["O", 0.6203, 0.6208, 0.4751], ["O", 0.2448, 0.9606, 0.851], ["O", 0.0108, 0.7516, 0.8603], ["O", 0.3036, 0.7693, 0.4986], ["O", 0.7542, 0.0394, 0.7568], ["O", 0.502, 0.1438, 0.7731], ["Er", 0.6425, 0.5882, 0.7293], ["O", 0.1163, 0.1899, 0.6658], ["O", 0.5111, 0.9948, 0.9068], ["O", 0.1719, 0.0376, 0.5633], ["O", 0.2991, 0.7166, 0.788], ["Zr", 0.1099, 0.6524, 0.9128], ["O", 0.387, 0.1777, 0.8532], ["O", 0.7592, 0.7745, 0.9157], ["Er", 0.0574, 0.3579, 0.8908], ["O", 0.8779, 0.2704, 0.8787], ["Zr", 0.9625, 0.5825, 0.72], ["O", 0.1154, 0.4533, 0.7226], ["Er", 0.4456, 0.5526, 0.6333], ["O", 0.0161, 0.5861, 0.6484], ["O", 0.1039, 0.1152, 0.9819], ["Zr", 0.7614, 0.2718, 0.9273], ["O", 0.4883, 0.7268, 0.8584], ["O", 0.7384, 0.5239, 0.8549], ["O", 0.9887, 0.2102, 0.7558], ["O", 0.1776, 0.9903, 0.7643], ["O", 0.2565, 0.9708, 0.9434], ["Zr", 0.3354, 0.3912, 0.5483], ["O", 0.7883, 0.7635, 0.827], ["O", 0.8705, 0.9086, 0.9857], ["O", 0.102, 0.1358, 0.4674], ["O", 0.6449, 0.8157, 0.749], ["O", 0.133, 0.626, 0.4651], ["Zr", 0.3837, 0.8557, 0.6729], ["O", 0.9178, 0.8833, 0.7097], ["Er", 0.633, 0.6388, 0.9021], ["Zr", 0.5452, 0.9789, 0.5754], ["Er", 0.7941, 0.2603, 0.727], ["O", 0.4144, 0.9381, 0.739], ["O", 0.8097, 0.661, 0.6848], ["Er", 0.7874, 0.8439, 0.6536], ["O", 0.4584, 0.7645, 0.9469], ["O", 0.9593, 0.8649, 0.6208], ["Zr", 0.8304, 0.8609, 0.769], ["O", 0.2576, 0.7118, 0.877], ["Zr", 0.3816, 0.3146, 0.8979], ["O", 0.3613, 0.3944, 0.9808], ["Zr", 0.3198, 0.7368, 0.563], ["Zr", 0.575, 0.0818, 0.8561], ["Zr", 0.4401, 0.2919, 0.7277], ["Er", 0.1251, 0.8291, 0.8048], ["Zr", 0.5898, 0.0249, 0.7276], ["O", 0.625, 0.5301, 0.6604], ["O", 0.4397, 0.1339, 0.5857], ["Er", 0.9039, 0.1413, 0.8238], ["O", 0.9541, 0.9476, 0.8063], ["Zr", 0.3264, 0.0643, 0.7925], ["O", 0.9891, 0.0218, 0.8914], ["Zr", 0.6739, 0.6981, 0.5489], ["Zr", 0.8012, 0.4934, 0.6354], ["Zr", 0.5457, 0.2341, 0.6281], ["Zr", 0.0304, 0.939, 0.5588], ["Zr", 0.1222, 0.3313, 0.7789], ["O", 0.8847, 0.4153, 0.692], ["O", 0.5128, 0.2601, 0.9466], ["O", 0.9793, 0.5385, 0.893], ["O", 0.2835, 0.2313, 0.7608], ["O", 0.7122, 0.3286, 0.6254], ["O", 0.9854, 0.9377, 0.4947], ["O", 0.7485, 0.0173, 0.8544], ["O", 0.0226, 0.4475, 0.8145], ["O", 0.1054, 0.2078, 0.8384], ["O", 0.6125, 0.6234, 0.9807], ["O", 0.0059, 0.4507, 0.502], ["Er", 0.2533, 0.1223, 0.6192], ["O", 0.6307, 0.2591, 0.871], ["O", 0.4681, 0.9419, 0.8231], ["O", 0.6395, 0.1272, 0.471], ["O", 0.7878, 0.6006, 0.5825], ["O", 0.517, 0.9576, 0.5103], ["O", 0.2512, 0.4549, 0.8779], ["O", 0.1805, 0.5504, 0.9626], ["O", 0.7681, 0.276, 0.7975], ["O", 0.5673, 0.9317, 0.6683], ["O", 0.2979, 0.7013, 0.6416], ["O", 0.9489, 0.2935, 0.9579], ["Zr", 0.4821, 0.7813, 0.7837], ["O", 0.9768, 0.704, 0.775], ["Zr", 0.3549, 0.5725, 0.8397], ["O", 0.741, 0.1076, 0.9584], ["Zr", 0.8383, 0.1857, 0.6148], ["O", 0.4889, 0.4559, 0.8648], ["O", 0.4368, 0.7016, 0.7118], ["O", 0.2159, 0.2435, 0.9182], ["O", 0.4512, 0.452, 0.4986], ["O", 0.6105, 0.1959, 0.6969], ["Zr", 0.1058, 0.7557, 0.6445], ["Er", 0.018, 0.2762, 0.5315], ["Er", 0.0911, 0.3774, 0.6473], ["O", 0.2091, 0.9298, 0.666], ["O", 0.2821, 0.4738, 0.7865], ["O", 0.8368, 0.254, 0.5002], ["O", 0.3946, 0.2069, 0.6702], ["O", 0.685, 0.8484, 0.5878], ["O", 0.6698, 0.1018, 0.603], ["O", 0.1432, 0.7816, 0.578], ["Zr", 0.3917, 0.8637, 0.8927], ["O", 0.7695, 0.7785, 0.4996], ["O", 0.5205, 0.5996, 0.7891], ["Zr", 0.901, 0.5982, 0.8295], ["O", 0.0287, 0.772, 0.9513], ["Zr", 0.1573, 0.0788, 0.8939], ["Zr", 0.8639, 0.8744, 0.8783], ["Zr", 0.6481, 0.3975, 0.8196], ["O", 0.9376, 0.1024, 0.5695], ["O", 0.3727, 0.4552, 0.6957], ["O", 0.2336, 0.2943, 0.5018]]}, "definitions": "The barrier for holes is the channel's valence edge less the insulator's, and that for electrons is the insulator's conduction edge less the channel's. By our own rule, the glass's valence edge passes over one filled level for every 20 anions, which in oxides usually puts it 0.2 to 0.7 eV under the highest, and with nitrogen can put it further. Its conduction edge passes over up to as many empty levels that are spread over fewer than ten atoms.", "run_times": ["r²SCAN and HSE06 on the channel's crystal in our DFT code (8 atoms): 26 s on 16 vCPUs (Intel Xeon).", "melt, quench and vibrations of the glass with PET-MAD, 6 runs (97 atoms): 1,962 to 2,021 s each on 4 vCPUs (AMD EPYC).", "r²SCAN relaxation of the glass in our DFT code, 6 runs (97 atoms): 93 to 653 s each on 16 vCPUs (AMD EPYC, Intel Xeon).", "levels of the glass in our DFT code, once with HSE06 and twice with dielectric-dependent PBE0, 6 runs (97 atoms): 244 to 417 s each on 16 vCPUs (AMD EPYC, Intel Xeon).", "melt and quench of the insulator on the channel with PET-MAD, 10 runs (218 atoms): 455 to 1,350 s each on 16 vCPUs (AMD EPYC, Intel Xeon).", "r²SCAN relaxation of the stack in our DFT code, 10 runs (218 atoms): 136 to 282 s each on 16 vCPUs (AMD EPYC, Intel Xeon)."]}